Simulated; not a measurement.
{"formula": "BaSrPdGa", "space_group": "R3m", "property": "Bader charges", "method": {"name": "r²SCAN+rVV10, with Bader's analysis of the density", "program": "our DFT code", "known_error": "In our tests on over 100 crystals, our DFT code's and VASP's mean charges of an element differed by 0.01 e in the median, and by about 0.3 e at most, in perchlorates, where our DFT code's match a calculation with all the electrons."}, "notes": ["A Bader charge is not an oxidation state: in a salt it's usually smaller, and in an alloy it also counts how the atoms share the space.", "Our own script averages the atoms' charges, and gives any maximum of the density on a bond between two like atoms of a non-metal or metalloid to those atoms.", "Electrons between the atoms, as in an electride, count as an atom's unless the density has a maximum there."], "caution": "The crystal's structure or ground state is in some doubt; see the notes after the results.", "values": {"mean_charges_e": {"Ba": 0.91, "Sr": 0.95, "Pd": -1.28, "Ga": -0.58}, "mean_basin_volumes_Å3": {"Ba": 42.6, "Sr": 38.3, "Pd": 31.6, "Ga": 29.9}}, "structure": {"cell": {"a": 4.468, "c": 24.705}, "sites": [["Ba", "3a", 0, 0, 0], ["Sr", "3a", 0, 0, 0.1687], ["Pd", "3a", 0, 0, 0.4204], ["Ga", "3a", 0, 0, 0.7554]], "relaxed_in": "r²SCAN+rVV10", "starting_structure": "a calculated one from the Alexandria database"}, "ground_state": {"method": "r²SCAN+rVV10", "program": "our DFT code", "energy_above_hull_meV_per_atom": 35, "magnetic_order": "ferromagnetic", "kind_of_order_is_decided_in_this_method": false}, "notes_on_the_results": {"notes": ["The remaining notes are on the crystal's structure and ground state.", "The magnetic order is undecided, since no order with opposed spins was tried. DFT often gives a metal weak moments that the real one lacks, so this one's may not be real."]}, "run_times": {"this_property": ["Our DFT code, r²SCAN+rVV10 single point with Bader charges (4 atoms, 1,728 k-points, spin-polarised): 62 s on 16 vCPUs (AMD EPYC)."]}}